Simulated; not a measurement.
{"formula": "SmZnSn", "space_group": "P6_3/mmc", "property": "surface energy and work function", "of": {"face": "(1 0 -1 0)", "termination": "half a plane of Sm, with ZnSn at 1.30 Å beneath it as cut"}, "method": {"name": "r²SCAN on a slab", "program": "our DFT code", "known_error": "In our r²SCAN tests, work functions were 0.2 eV too low on average and up to 0.7 (37 faces of 16 crystals), and five elements' mean surface energies within 21% of measurement; compounds' are untested."}, "notes": ["The surface stress is rough: in our test on one face of a metal, it went from 0.8 to 1.9 N/m with the mesh and the thickness.", "The cut leaves half of one plane on each side, and a face that ends in a whole plane can have very different values.", "The cut breaks 18.9 Sm–Zn (3.00 to 3.68 Å), 13.5 Sm–Sn (3.22 to 3.41 Å) and 5.4 Zn–Sn (2.69 Å) bonds per nm², for the two new faces together.", "The slab is bare and stoichiometric. A learned potential (PET-OMat) chose its cut and starting positions, from which r²SCAN relaxed it. A reconstruction may have been missed, and no other thickness was tried.", "The values leave out spin–orbit coupling.", "The remaining notes are on the crystal's structure and ground state.", "Sm is calculated as trivalent, with its 4f electrons held in the core, so their moment and levels are left out. Its PAW file is pslibrary's, regenerated with an added f projector that was set by agreement with VASP.", "The ground state's values with spin–orbit coupling are our DFT code's without it, plus the changes that VASP finds in r²SCAN, since our DFT code can't add it with our PAW files that hold 4f electrons in the core."], "structure": {"cell": {"a": 4.498, "c": 16.429}, "sites": [["Sm", "2a", 0, 0, 0], ["Sm", "2b", 0, 0, 0.25], ["Zn", "4f", "1/3", "2/3", 0.159], ["Sn", "4f", "1/3", "2/3", 0.6157]], "relaxed_in": "r²SCAN", "starting_structure": "a calculated one from the Materials Project", "slab": {"atoms": 36, "thickness_A": 11.7, "surface_cell": {"a": 4.5, "b": 16.43, "gamma": 90.0}}}, "values": {"surface_energy_J_per_m2": 1.42, "work_function_eV": 3.15, "tensile_surface_stress_averaged_over_directions_N_per_m": 1.0, "outer_atoms_move_out_from_slab_middle_A": {"Sm": -0.32}}, "ground_state": {"method": "r²SCAN", "program": "our DFT code", "energy_above_hull_meV_per_atom": 0, "magnetic_order_without_4f_moments": "none"}, "notes_on_the_results": {"notes": ["Another cut of this face gives 1.36 J/m²."]}, "run_times": {"this_property": ["The learned potential PET-OMat, first guess at the structure, which DFT may not use (12 atoms): 10 s on 4 vCPUs (AMD EPYC).", "The learned potential PET-OMat, screening and relaxations of candidate slabs, 3 runs (at most 112 atoms): from 34 s (1 face) to 5.6 min (14 faces) on 16 vCPUs (AMD EPYC), summing to 7.0 min.", "Our DFT code, r²SCAN relaxation in a fixed cell, 5 runs (cell with vacuum): from 16 s (12 atoms, 81 k-points, 5 steps) to 1.8 min (36 atoms, 27 k-points, 7 steps) on 16 vCPUs (AMD EPYC), summing to 5.2 min.", "Our DFT code, r²SCAN single point, 8 runs: from 8 s (12 atoms, 676 k-points) to 85 s (12 atoms, 897 k-points) on 16 vCPUs (AMD EPYC), summing to 7.2 min.", "Our DFT code, r²SCAN single point (12 atoms, 169 k-points, cell with vacuum): 46 s on 4 vCPUs (AMD EPYC).", "Together these used 5.2 vCPU-hours.", "These runs were for 5 cuts of its faces together."]}}